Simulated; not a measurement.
{"step": "Al(C2H5)(Cp)* → Al(C2H5)* + (Cp)*", "abbreviations": {"Cp": "cyclopentadienyl, C5H5"}, "face": "D0₂₃-ZrAl₃(110)", "about": "Part of a network of reactions for the thermal atomic layer deposition of ZrAl3 on itself. The slab was cut from the crystal at rev-vdW-DF2's lattice (a = 4.007, c = 17.296 Å), and is 8.6 Å thick, with its lowest 57% of atoms held and Al outermost. In rev-vdW-DF2 it had the lowest surface energy of 26 endings of 5 low-index faces that aren't polar, each in its smallest cell, at chemical potentials midway between those of the film's equilibria with its two neighbouring solids. In rev-vdW-DF2's tests of this slab with Cl, CO and an adatom, a finer k-mesh than the energies' moved an energy of adsorption by up to 0.03 eV (1.9%), a wider cell (where the site was the same) by 0.01 eV (0.7%), and more held layers by 0.05 eV (3.6%), where the percentages are of those energies' mean size. The film is taken to be this form of the crystal, though it may grow in another, or be amorphous.", "method": "Plane-wave PAW DFT in our DFT code. rev-vdW-DF2 made the structures and vibrations, from starts that learned potentials proposed, and r²SCAN+rVV10, optB88-vdW and RPBE are single points on those structures. optB88-vdW is close kin to rev-vdW-DF2, so their agreement shows little, and RPBE has no dispersion, so it binds large fragments too weakly. A star marks what is adsorbed. Each fragment is alone in its cell on a clean face, where a film that grows is crowded and rough. Energies are electronic, with no zero-point energy unless they say so. The slab is Al66Zr18, with its lowest 48 atoms held, in a cell of 1.47 nm² by 27.5 Å, with a dipole correction. Its k-mesh is 2×2 shifted for structures and 3×3 shifted for energies, which are extrapolated from a Gaussian smearing of 0.2 eV. Each energy had a search for lower electronic states. rev-vdW-DF2's also tested for a magnet, and the other methods have spin only where it found one. Wavenumbers are with the slab held still, so by the reduced mass the stretch of a bond to one of its atoms is too low, by up to about half where that atom is much the lighter. Reactants and products are each at their lowest found, and apart, from runs that aren't among those timed here. Atoms count as bonded within 1.22 times the sum of their covalent radii plus 0.1 Å, and hollows of different stacking aren't told apart.", "search": "The learned potential PET-MAD began 32 scans, and refined the lowest, which it also tried at 24 other places. Another learned potential climbed from 32 copies of the lowest tops. DFT tried 4 of the lowest paths, and a lower one may exist. Moves between sites and conformers are taken to be faster than the step. One calculator jumped between all these structures, which is the likely cause of any warning on its trajectory's energy.", "known_errors": ["Against 15 barriers of small molecules on Ru, Rh, Ir and NiAl, derived from measurements (three are those of functionals that match molecular beams, one of them RPBE), the mean absolute error was 0.41 eV (46% of the mean size) in rev-vdW-DF2, 0.50 (55%) in r²SCAN+rVV10, 0.35 (39%) in optB88-vdW and 0.16 (18%) in RPBE. On average rev-vdW-DF2 put the 7 from the gas 0.56 eV (77%) too low, the 5 splittings on the surface 0.29 eV (31%) too low and the 3 recombinations 0.28 eV (22%) too high. In rev-vdW-DF2, 29 differences between them of over 0.2 eV (0.87 on average) were 58% off, and 86% had the right sign. So rev-vdW-DF2 missed our pass mark (0.2 eV and 25%, with differences under 50% off and 85% right in sign). RPBE met it. Trends between faces are barely tested. No measured case had a halogen, a precursor or a large ligand, or was on Mo or a silicide.", "In all 26 whole reactions that were checked against tabulated enthalpies (of metal halides, carbonyls and RuO₄), all four methods put the way from the gaseous precursor to the film too far uphill, by a mean 1.6 to 1.9 eV a molecule (47% to 57% of the mean size). Their spread doesn't show this error, and how it's shared among the steps is unknown.", "A random 162 steps were searched again on PET-MAD alone, about three times as hard and from another seed. In rev-vdW-DF2 its top was over 0.1 eV lower (about 14% of a typical barrier) in 24, and that much higher in 11. Only 10 of the lower ones were converged saddles that lead to the products, and those were at most 0.5 eV lower.", "As a test of the program alone, VASP made r²SCAN+rVV10 single points on the same structures for 1099 steps of smaller fragments without spin. Its barriers differed from our DFT code's by a mean 0.004 eV (0.6% of their mean size), and by at most 0.03."], "outcome": "On the lowest proposed path DFT found no saddle, and its start relaxed straight to the products. The top is no stationary point: DFT relaxed it with its reacting coordinates held where PET-MAD's path was highest, and with springs on any other bond within the adsorbate that was about to part.", "top_above_the_reactants_eV": {"r²SCAN+rVV10": -0.1, "optB88-vdW": -0.07}, "reaction_energy_eV": {"rev-vdW-DF2": -0.27, "r²SCAN+rVV10": -0.35, "optB88-vdW": -0.25, "RPBE": -0.47, "range": "0.22 eV, 66% of their mean size (0.10 eV without RPBE)", "signs": "agree"}, "rates": {"about": "By transition-state theory, at kT/h over the highest in free energy of the top and the two sides, with no tunnelling, diffusion or count of equivalent paths. Where two fragments meet, a constant is per site, and is to be multiplied by both coverages. The adsorbate's atoms vibrate harmonically on a rigid slab, with imaginary modes and those under 50 cm⁻¹ raised to that, which understates the entropy of what is loosely bound.", "°C": [200, 300, 400], "forward": {"rev-vdW-DF2_zero_point_change_to_the_top_eV": -0.01, "rev-vdW-DF2_prefactor_over_the_top_at_300_°C_per_s": "2.8e+12", "log10_rate_constant_per_s": {"rev-vdW-DF2": [13.0, 13.1, 13.1], "r²SCAN+rVV10": [13.0, 13.1, 13.1], "optB88-vdW": [13.0, 13.1, 13.1], "RPBE": [13.0, 13.1, 13.1], "range": [0.0, 0.0, 0.0], "range_without_RPBE": [0.0, 0.0, 0.0]}}, "backward": {"rev-vdW-DF2_zero_point_change_to_the_top_eV": -0.01, "rev-vdW-DF2_prefactor_over_the_top_at_300_°C_per_s": "9.2e+11", "log10_rate_constant_per_s": {"rev-vdW-DF2": [9.6, 10.2, 10.6], "r²SCAN+rVV10": [8.8, 9.5, 10.0], "optB88-vdW": [9.8, 10.4, 10.7], "RPBE": [7.5, 8.4, 9.1], "range": [2.3, 2.0, 1.6], "range_without_RPBE": [1.0, 0.9, 0.7]}}}, "in_rev-vdW-DF2": {"apart": {"Al(C2H5)(Cp)*": "Al to 2 Al and 1 Zr; C to 1 Al", "Al(C2H5)*": "Al to 5 Al", "(Cp)*": "C to 1 Al (×2)"}, "along_the_path": {"top": {"eV_against_the_top_on_the_structures_mesh": 0.0, "parting_Al1–C17_Å": 2.68, "bonded": "Al to 4 Al and 1 Zr; C to 1 Al (×2)"}, "after": {"eV_against_the_top_on_the_structures_mesh": -0.13, "parting_Al1–C17_Å": 3.51, "bonded": "Al to 3 Al and 1 Zr; C to 1 Al (×2)"}}, "at_the_top": {"bonds_to_the_slab_Å": {"Al1–Zr(s)": [2.72], "Al1–Al(s)": [2.93, 2.96, 2.98, 3.03], "C9–Al(s)": [2.36], "C11–Al(s)": [2.24]}, "own_bonds_Å": {"Al1–C2": 2.0, "C2–C5": 1.54, "C9–C11": 1.45, "C11–C13": 1.43, "C13–C15": 1.39, "C9–C17": 1.42, "C15–C17": 1.43}, "bader_charge_e": -0.79, "bader_charges_e": {"Al1": 0.75, "C2": -0.66, "C5": 0.03, "C9": -0.3, "C11": -0.4, "C13": -0.05, "C15": -0.07, "C17": -0.24}, "work_function_eV": {"clean": 4.21, "with_it": 3.89}, "d_band_centre_of_the_bonded_atoms_when_clean_eV": 1.24, "largest_move_of_a_slab_atom_Å": 0.14, "wavenumbers_cm-1": "37 56 67 75 77 94 119 133 136 190 215 229 236 278 559 569 582 605 684 726 752 786 819 846 870 901 934 973 976 995 1042 1055 1094 1167 1212 1232 1317 1341 1364 1391 1396 1420 1433 1449 2903 2908 2947 2965 2973 3072 3091 3114 3116 3131", "structure_Å": "Al1 0.00 0.00 1.23; C2 -0.99 -0.01 2.96; H3 -0.31 -0.26 3.80; H4 -1.69 -0.86 2.88; C5 -1.77 1.27 3.28; H6 -1.11 2.15 3.36; H7 -2.33 1.19 4.22; H8 -2.51 1.51 2.49; C9 3.66 -0.30 2.18; H10 4.15 -1.28 2.19; C11 4.35 0.97 2.19; H12 5.43 1.04 2.37; C13 3.40 1.96 2.61; H14 3.60 3.02 2.70; C15 2.17 1.34 2.83; H16 1.25 1.84 3.14; C17 2.31 -0.06 2.58; H18 1.64 -0.86 2.88; Zr(s) 0.19 -0.03 -1.49; Al(s) 2.66 -0.60 0.07; Al(s) 0.70 -2.59 0.04; Al(s) -2.47 0.52 -0.36; Al(s) -0.39 2.58 -0.30; Al(s) 4.68 1.57 0.06"}}, "notes": ["Another path has a saddle in rev-vdW-DF2, at +0.26 eV from this top.", "In rev-vdW-DF2, r²SCAN+rVV10, optB88-vdW, RPBE the top lies below the reactants or the products, so the barrier is only the rise to the higher of those."], "run_times": ["a search for a fragment's poses with the learned potential PET-MAD (102 atoms): 907 s on 16 vCPUs (Intel Xeon).", "a search for a step's saddles with the learned potential PET-MAD (102 atoms): 1,650 s on 16 vCPUs (Intel Xeon).", "rev-vdW-DF2 search for a saddle and its ends in our DFT code, with the learned potential PET-MAD choosing the steps, 2 runs (102 atoms): 247 to 3,067 s each on 16 vCPUs (Intel Xeon).", "rev-vdW-DF2 relaxation of a slab in our DFT code (84 atoms): 34 s on 16 vCPUs (Intel Xeon).", "rev-vdW-DF2 single point on a slab in our DFT code, with a search for lower electronic states, 3 runs (84 to 102 atoms): 20 to 343 s each on 16 vCPUs (AMD EPYC).", "r²SCAN+rVV10 single point on a slab in our DFT code, with a search for lower electronic states, 2 runs (84 to 102 atoms): 112 to 205 s each on 16 vCPUs (AMD EPYC).", "optB88-vdW single point on a slab in our DFT code, with a search for lower electronic states, 2 runs (84 to 102 atoms): 66 to 71 s each on 16 vCPUs (AMD EPYC).", "RPBE single point on a slab in our DFT code, with a search for lower electronic states, 2 runs (84 to 102 atoms): 30 to 62 s each on 16 vCPUs (AMD EPYC, Intel Xeon).", "searches for saddles and their ends with a learned potential, and not DFT (102 atoms): 23 s on one shared H100.", "rev-vdW-DF2 force constants of an adsorbate by finite differences in our DFT code, 3 runs (102 atoms): 714 to 815 s each on 16 vCPUs (AMD EPYC, Intel Xeon)."]}